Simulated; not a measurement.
{"formula": "Ce4ZnSe3", "space_group": "Pm-3m", "property": "band gap", "method": {"name": "HSE06, without phonons or spin–orbit coupling", "program": "dft", "known_error": "In our tests HSE06 left no gap in two magnets that are measured to have one of about 1 eV or more."}, "notes": ["The calculation keeps the crystal's symmetry, so it could miss a gap that needs orbitals or charges to order, or atoms to pair.", "The remaining notes are on the crystal's structure and ground state.", "r²SCAN leaves the 4f electron of trivalent Ce at the Fermi level, which can make an insulator a metal. A partly filled 4f shell has several states in r²SCAN, and a calculation can end in one that is up to 0.1 eV per atom above the lowest.", "r²SCAN+rVV10 can give a metal moments that are too large, or that the real one lacks, and can choose the wrong order."], "caution": "Some of these results are doubtful; see the notes after them.", "structure": {"cell": {"a": 6.03}, "sites": [["Ce", "1a", 0, 0, 0], ["Ce", "3c", 0, 0.5, 0.5], ["Zn", "1b", 0.5, 0.5, 0.5], ["Se", "3d", 0.5, 0, 0]], "relaxed_in": "r²SCAN+rVV10", "starting_structure": "a calculated one from the Open Quantum Materials Database"}, "values": {"band_gap_eV": 0.0}, "ground_state": {"method": "r²SCAN+rVV10", "program": "dft", "energy_above_hull_meV_per_atom": 39, "band_gap_eV": 0.0, "magnetic_order": "ferrimagnetic", "kind_of_order_is_decided_in_this_method": false}, "notes_on_the_results": {"notes": ["Neither spin has a gap at the Fermi level in HSE06.", "HSE06's state is the lower of two that were found with the d or f orbitals filled differently, by 480 meV per atom.", "The remaining notes are on the crystal's structure and ground state.", "The magnetic order is undecided, since the lowest states are too close to rank with confidence.", "The magnetic order is in doubt, since the runs that ranked the orders may have filled the orbitals differently."]}, "run_times": {"this_property": ["HSE06 single point with band energies (8 atoms, 5×5×5 k-mesh, bands at 5 k-points, spin-polarised): 14 min on 16 vCPUs (Intel Xeon).", "HSE06 single point with band energies (8 atoms, 5×5×5 k-mesh, bands at 5 k-points, spin-polarised): 4.7 min on 32 vCPUs (Intel Xeon).", "PBEsol+U single point, 8 runs (8 atoms, 3×3×3 k-mesh, spin-polarised): 22 s to 2.5 min each on 4 vCPUs (Intel Xeon), summing to 6.3 min.", "PBEsol+U search for the lowest filling of the orbitals (8 atoms, 3×3×3 k-mesh, spin-polarised, light settings): 72 s on 4 vCPUs (Intel Xeon).", "Together these used 6.7 vCPU-hours."]}}